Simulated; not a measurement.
{"formula": "In2O3", "crystal": "In2O3", "space_group": "Ia-3", "property": "how much a point defect lowers the lattice thermal conductivity", "of": {"defect": "P between the atoms", "charge": 5, "unpaired_electrons": 0, "masses_amu": {"P": 31.0}, "1e20_per_cm3_as_percent_of_the_atoms": 0.13}, "series": ["Defects between the atoms in In2O3, at a charge of +5, as scatterers of heat", "P between the atoms in In2O3, at each charge, as a scatterer of heat", "P between the atoms in different crystals, at a charge of +5, as a scatterer of heat"], "method": {"programs": "VASP 6.6.1 for the forces, phono3py 4.13 for three-phonon scattering and the Boltzmann equation, FourPhonon 1.3 for four-phonon scattering, and our own scripts for the sum over the three lowest branches, isotope scattering (by Tamura's formula), relaxations, force constants and T-matrix", "steps": ["The defect's spin and starting structure were taken from a separate search of ours in VASP, among several structures. By that search's energies in r²SCAN, set against HSE06's band edges, this is its stable charge for Fermi levels from 0 to 1.81 eV above the valence-band top, in a gap of 2.61 eV.", "It was relaxed in r²SCAN in supercells of 80 and 160 sites, and from r²SCAN's structure in HSE06 and in PBEsol in 80, each at that method's own lattice constants, in a uniform background charge. Its distances and stretching constants are given for the large supercell in r²SCAN, and for the small one in the other two.", "In each of those, force constants were calculated for the guest and its first neighbours, and for any far-moved or spin-bearing atoms and their neighbours, by moves of ±0.02 Å, with symmetry used for equivalent atoms. In r²SCAN's small supercell that was done for the nearest 25 atoms, out to about the second neighbours, and every method takes the outer ones' part from there. In r²SCAN's large supercell it was also done for 6 atoms at the ends of the bonds beyond those that the strain weakens most, and every method takes their part from there. HSE06 and PBEsol take the change from the small supercell to the large one from r²SCAN. Further out, to about 9 Å, the change in the force constants comes from the defect's strain and the pure crystal's third-order constants.", "Each phonon's rate of scattering is the T-matrix's, which holds to all orders for one defect in an endless crystal (after Mingo and others, 2010). It's averaged over the defect's orientations, multiplied by the concentration, and added to the phonon's other rates. A rate that is given for a frequency is a weighted mean over the phonons within about 12% of it, each scaled to it as the fourth power (or within about 20% and as the square, for the pure crystal's). So near a sharp resonance it can be far from the rate at that very frequency. Mass and bonds interfere, so their separate parts don't add up to the whole. A resonance here is a frequency at which one scattering channel's phase shift rises through an odd multiple of π/2, where that channel scatters as strongly as it can. It may be sharp or very broad, and is counted only if the shift goes on by at least 0.1π before it falls back. The shifts are found with the crystal's spectrum smoothed over about 0.2% of its highest frequency, so a resonance that needs a sharper feature of that spectrum, such as a flat band's edge, isn't counted. In 200 tests on coarser grids of frequencies and wavevectors, 96% gave the same result within 3%. In the others the lowest resonance moved by up to 60%, or was found on only one grid.", "The pure crystal was relaxed in each method, at 0 K and with no thermal expansion. HSE06's was relaxed in r²SCAN with the hybrid's change in the forces and stress added, as found in a supercell of 80 atoms.", "Its harmonic force constants come from moving each atom by ±0.02 Å, in r²SCAN in a supercell of 160 atoms. HSE06's and PBEsol's are those, plus the method's own difference from r²SCAN in 80 atoms. Each supercell has one k-point, away from Γ, and a cutoff of 420 eV. The dipoles' long-range part has VASP's Born charges in PBEsol, and the electronic permittivity in r²SCAN from our DFT code. It's multiplied by 1.06 in HSE06 and 0.88 in PBEsol, as fitted to their distant force constants.", "Its third- and fourth-order constants were fitted to the forces in small, randomly shaken supercells, in r²SCAN and in PBEsol. HSE06 has no fit of its own. It takes r²SCAN's, with the third order multiplied by 1.03, the ratio of the two methods' cubic forces in one shaken supercell.", "The conductivity is the lattice's alone, with three-phonon, four-phonon and natural isotope scattering, and is a mean over directions unless one is named. Relaxation times were summed over a mesh of 343 wavevectors, except in the three lowest branches, which our own script summed over 6,000 distinct ones that crowd towards Γ. There the three- and four-phonon rates are interpolated, with the three-phonon ones near Γ calculated on meshes two and four times as fine. For longer waves than were calculated, both are taken to fall as the square of the frequency. What the full solution of the Boltzmann equation adds to the relaxation times' result was taken from a mesh of 125 wavevectors, and the tunnelling between branches was added."], "known_error": "This method missed our pass mark against measurements at 300 K. For 11 impurities that give few free carriers, r²SCAN's added thermal resistivity is typically off by a factor of 1.6, either way, where the mark was 1.5. The worst three are off by 2.5 to 3, and the conductivity itself typically by 22%. Of 21 pairs of their samples that differ clearly, 15 are in the right order. A twelfth impurity gave no result. No oxide or interstitial is in that check. It's much worse for dopants that give free carriers. For five in Si, 3C-SiC and GaN, the measured added resistivity is typically four times r²SCAN's, and can be far more, probably because the carriers' own scattering is left out. So these values aren't those of a crystal with that many free carriers. The change in the force constants is cut off beyond the nearest atoms, in every method alike. Against r²SCAN's own forces for a frozen sound wave, on ten dopants, that put the bonds' part of the scattering off by about 10% in the middle of the acoustic band, and by a typical factor of 1.5 (2.7 at worst) at the lowest frequencies tested, either way. Against published calculations of 12 defects, r²SCAN's added resistivity is within 40% for nine. For three shallow dopants it's about two to four times smaller than theirs, which we haven't explained."}, "results": {"r²SCAN": {"mean_conductivity_at_300_K_without_free_carriers_W_per_m_K": {"pure": 12.9, "1e17 per cm³": 12.8, "1e18 per cm³": 12.4, "1e19 per cm³": 9.88, "1e20 per cm³": 5.09, "1e21 per cm³": 2.12}, "defects_per_cm3_that_lower_it_by": {"a tenth": 3.1e+18, "half": 5.1e+19}, "with_1e20_defects_per_cm3": {"fall_at_300_K_percent": 60, "added_thermal_resistivity_at_300_K_m_K_per_kW": 120, "conductivity_at_300_K_with_part_of_the_scattering_W_per_m_K": {"the change of the bonds alone, as if the guest had no mass": 5.12}, "other_conductivities_W_per_m_K": {"at 200 K": {"pure": 22.4, "with_defects": 6.33}, "at 400 K": {"pure": 9.29, "with_defects": 4.41}, "at 600 K": {"pure": 6.12, "with_defects": 3.58}, "with boundaries that limit free paths to 20 nm, at 300 K": {"pure": 3.85, "with_defects": 2.52}, "with boundaries that limit free paths to 100 nm, at 300 K": {"pure": 6.41, "with_defects": 3.08}, "with boundaries that limit free paths to 1000 nm, at 300 K": {"pure": 10.1, "with_defects": 3.8}}, "below_which_half_of_the_heat_is_carried_by_relaxation_times_at_300_K": {"frequency_THz": {"pure": 1.6}, "free_path_nm": {"pure": 140}}, "mean_scattering_rates_of_phonons_at_300_K_per_ns": {"0.5 THz": {"by_the_defects": 2.3, "by_their_bonds_alone": 2.2, "in_the_pure_crystal": 4.0}, "1 THz": {"by_the_defects": 98, "by_their_bonds_alone": 93, "in_the_pure_crystal": 14}, "1.5 THz": {"by_the_defects": 300, "by_their_bonds_alone": 300, "in_the_pure_crystal": 30}, "2 THz": {"by_the_defects": 220, "by_their_bonds_alone": 210, "in_the_pure_crystal": 52}, "3 THz": {"by_the_defects": 240, "by_their_bonds_alone": 240, "in_the_pure_crystal": 110}, "4 THz": {"by_the_defects": 220, "by_their_bonds_alone": 220, "in_the_pure_crystal": 190}}}, "lowest_resonance": {"frequency_THz": 1.3}, "the_guest's_neighbours": [{"to": "1 O", "distance_Å": 1.53, "stretching_constant_eV_per_Å2": 33.1}, {"to": "1 O", "distance_Å": 1.54, "stretching_constant_eV_per_Å2": 30.1}, {"to": "2 O", "distance_Å": 1.55, "stretching_constant_eV_per_Å2": 28.0}], "principal_stiffnesses_against_moving_that_atom_alone_eV_per_Å2": {"P": [53.8, 60.8, 64.2]}}, "HSE06": {"mean_conductivity_at_300_K_without_free_carriers_W_per_m_K": {"pure": 12.3, "1e17 per cm³": 12.3, "1e18 per cm³": 11.9, "1e19 per cm³": 9.68, "1e20 per cm³": 5.13, "1e21 per cm³": 2.17}, "defects_per_cm3_that_lower_it_by": {"a tenth": 3.6e+18, "half": 5.9e+19}, "with_1e20_defects_per_cm3": {"fall_at_300_K_percent": 58, "added_thermal_resistivity_at_300_K_m_K_per_kW": 110, "conductivity_at_300_K_with_part_of_the_scattering_W_per_m_K": {"the change of the bonds alone, as if the guest had no mass": 5.16}, "other_conductivities_W_per_m_K": {"at 200 K": {"pure": 21.1, "with_defects": 6.38}, "at 400 K": {"pure": 8.93, "with_defects": 4.44}, "at 600 K": {"pure": 5.99, "with_defects": 3.62}, "with boundaries that limit free paths to 20 nm, at 300 K": {"pure": 3.85, "with_defects": 2.57}, "with boundaries that limit free paths to 100 nm, at 300 K": {"pure": 6.29, "with_defects": 3.14}, "with boundaries that limit free paths to 1000 nm, at 300 K": {"pure": 9.77, "with_defects": 3.87}}, "below_which_half_of_the_heat_is_carried_by_relaxation_times_at_300_K": {"frequency_THz": {"pure": 1.6}, "free_path_nm": {"pure": 130}}, "mean_scattering_rates_of_phonons_at_300_K_per_ns": {"0.5 THz": {"by_the_defects": 2.1, "by_their_bonds_alone": 2.1, "in_the_pure_crystal": 4.2}, "1 THz": {"by_the_defects": 98, "by_their_bonds_alone": 93, "in_the_pure_crystal": 14}, "1.5 THz": {"by_the_defects": 240, "by_their_bonds_alone": 240, "in_the_pure_crystal": 32}, "2 THz": {"by_the_defects": 220, "by_their_bonds_alone": 210, "in_the_pure_crystal": 55}, "3 THz": {"by_the_defects": 230, "by_their_bonds_alone": 230, "in_the_pure_crystal": 120}, "4 THz": {"by_the_defects": 220, "by_their_bonds_alone": 210, "in_the_pure_crystal": 210}}}, "lowest_resonance": {"frequency_THz": 1.3}, "the_guest's_neighbours": [{"to": "1 O", "distance_Å": 1.53, "stretching_constant_eV_per_Å2": 33.8}, {"to": "3 O", "distance_Å": 1.54, "stretching_constant_eV_per_Å2": 30.9}], "principal_stiffnesses_against_moving_that_atom_alone_eV_per_Å2": {"P": [57.4, 63.4, 68.2]}}, "PBEsol": {"mean_conductivity_at_300_K_without_free_carriers_W_per_m_K": {"pure": 12.2, "1e17 per cm³": 12.2, "1e18 per cm³": 11.8, "1e19 per cm³": 9.51, "1e20 per cm³": 5.01, "1e21 per cm³": 2.11}, "defects_per_cm3_that_lower_it_by": {"a tenth": 3.4e+18, "half": 5.6e+19}, "with_1e20_defects_per_cm3": {"fall_at_300_K_percent": 59, "added_thermal_resistivity_at_300_K_m_K_per_kW": 120, "conductivity_at_300_K_with_part_of_the_scattering_W_per_m_K": {"the change of the bonds alone, as if the guest had no mass": 5.04}, "other_conductivities_W_per_m_K": {"at 200 K": {"pure": 21.1, "with_defects": 6.29}, "at 400 K": {"pure": 8.81, "with_defects": 4.3}, "at 600 K": {"pure": 5.85, "with_defects": 3.47}, "with boundaries that limit free paths to 20 nm, at 300 K": {"pure": 3.67, "with_defects": 2.4}, "with boundaries that limit free paths to 100 nm, at 300 K": {"pure": 6.1, "with_defects": 2.96}, "with boundaries that limit free paths to 1000 nm, at 300 K": {"pure": 9.62, "with_defects": 3.72}}, "below_which_half_of_the_heat_is_carried_by_relaxation_times_at_300_K": {"frequency_THz": {"pure": 1.5}, "free_path_nm": {"pure": 130}}, "mean_scattering_rates_of_phonons_at_300_K_per_ns": {"0.5 THz": {"by_the_defects": 2.2, "by_their_bonds_alone": 2.2, "in_the_pure_crystal": 4.2}, "1 THz": {"by_the_defects": 78, "by_their_bonds_alone": 75, "in_the_pure_crystal": 14}, "1.5 THz": {"by_the_defects": 290, "by_their_bonds_alone": 290, "in_the_pure_crystal": 31}, "2 THz": {"by_the_defects": 240, "by_their_bonds_alone": 230, "in_the_pure_crystal": 56}, "3 THz": {"by_the_defects": 230, "by_their_bonds_alone": 230, "in_the_pure_crystal": 120}, "4 THz": {"by_the_defects": 210, "by_their_bonds_alone": 210, "in_the_pure_crystal": 190}}}, "lowest_resonance": {"frequency_THz": 1.3}, "the_guest's_neighbours": [{"to": "1 O", "distance_Å": 1.55, "stretching_constant_eV_per_Å2": 30.3}, {"to": "2 O", "distance_Å": 1.56, "stretching_constant_eV_per_Å2": 28.2}, {"to": "1 O", "distance_Å": 1.57, "stretching_constant_eV_per_Å2": 26.0}], "principal_stiffnesses_against_moving_that_atom_alone_eV_per_Å2": {"P": [49.6, 56.6, 60.9]}}}, "agreement": "At 300 K, 1e20 of these defects per cm³ lower the mean conductivity by 60% in r²SCAN, 58% in HSE06 and 59% in PBEsol. So the methods agree closely on the added resistivity, whose largest value is 1.05 times the smallest. The lowest resonance is at 1.3 THz in r²SCAN, 1.3 THz in HSE06 and 1.3 THz in PBEsol.", "structure": {"host": {"cell_in_Å": {"r²SCAN": {"a": 10.176}, "HSE06": {"a": 10.151}, "PBEsol": {"a": 10.17}}, "sites_in_r²SCAN": [["In", "8a", 0.0, 0.0, 0.0], ["In", "24d", 0.2838, 0.0, 0.25], ["O", "48e", 0.0954, 0.1402, 0.6321]], "starting_structure": "a measured one from the Crystallography Open Database"}, "the_guest's_place_in_r²SCAN_as_fractions_of_the_cell": [0.07, 0.389, 0.57], "nearby_atoms_in_r²SCAN_in_Å_from_the_guest_with_x_along_a_and_y_in_the_plane_of_a_and_b": [["P", 0.0, 0.0, 0.0], ["O", 0.56, 1.32, 0.53], ["O", -1.53, 0.02, 0.19], ["O", 0.48, -0.19, -1.46], ["O", 0.43, -1.32, 0.7], ["In", 2.08, -1.82, -0.8], ["In", -1.71, 1.83, -1.46], ["In", -0.67, -1.4, 2.53], ["O", 3.02, -0.25, 0.2], ["In", 2.26, 1.06, 1.89], ["O", 0.67, 0.22, 3.08], ["O", -2.2, 0.03, -2.37], ["O", 0.16, 2.54, -2.08], ["In", -0.75, -1.48, -2.95], ["O", -2.18, 2.66, 0.38], ["O", 0.68, -2.91, -2.0]]}, "notes": {"on all the methods": ["These values are for this defect alone, spread at random, with no clusters or precipitates. The higher concentrations may be far more than the crystal can dissolve.", "A charged defect comes with free carriers or with other defects that balance its charge, and their own scattering is left out, as is any heat that carriers conduct. For a shallow dopant, the free carriers can scatter more than the dopant does.", "The charge's pull on the ions is included only within the supercell. In 16 tests in r²SCAN, carrying it on to 11 Å by Coulomb's law typically raised the added resistivity by about 10% (from −4 to +21%), so it's probably a little low here, unless other charges screen that pull. The rates at the lowest frequencies typically rose by half, and at most nearly threefold, while some others fell. In 56 more tests it moved the lowest resonance by over 10% in about a tenth, and at most by a factor of two.", "Spin–orbit coupling is left out.", "In r²SCAN, the added resistivity at 1e20 per cm³ changes by 4.5% without the finest mesh of wavevectors, by relaxation times, and by 0.13% if the second neighbours' own force constants come from the strain alone.", "The pure crystal's own force constants and scattering rates were calculated once beforehand, in 3,267 core-hours, which the runs below leave out.", "VASP prints its BRMIX warning once in a charged cell's first, rough run, since that starts from neutral atoms' density. That one is harmless."], "on r²SCAN": ["An atom beside the defect is held so loosely that it would move by 0.20 Å (root mean square) along its softest direction at 300 K, against 0.07 Å in the pure crystal. Harmonic force constants describe that poorly, so these values are rough."], "on HSE06": ["An atom beside the defect is held so loosely that it would move by 0.21 Å (root mean square) along its softest direction at 300 K, against 0.07 Å in the pure crystal. Harmonic force constants describe that poorly, so these values are rough."], "on PBEsol": ["An atom beside the defect is held so loosely that it would move by 0.20 Å (root mean square) along its softest direction at 300 K, against 0.08 Å in the pure crystal. Harmonic force constants describe that poorly, so these values are rough."]}, "run_times": ["r²SCAN relaxation in VASP, 2 runs (81 atoms): 1,065 to 1,584 s each on 16 vCPUs (Intel Xeon).", "r²SCAN force constants in VASP, 9 runs (81 atoms): 721 to 2,325 s each on 16 vCPUs (AMD EPYC, Intel Xeon).", "the change in the force constants, and the supercell's stability, 10 runs: 2 to 3 s each on 4 vCPUs (AMD EPYC, Intel Xeon).", "r²SCAN relaxation in VASP, 4 runs (161 atoms): 1,217 to 2,440 s each on 32 vCPUs (AMD EPYC).", "r²SCAN force constants in VASP, 32 runs (161 atoms): 1,616 to 6,034 s each on 32 vCPUs (AMD EPYC, Intel Xeon).", "the change in the force constants, matched between the supercells, 3 runs: 3 to 4 s each on 4 vCPUs (AMD EPYC).", "the T-matrix, and the Boltzmann equation in phono3py, 3 runs: 369 to 389 s each on 16 vCPUs (AMD EPYC, Intel Xeon).", "the scattering's phase shifts, for any resonances, 3 runs: 137 to 147 s each on 16 vCPUs (AMD EPYC).", "HSE06 relaxation in VASP, 2 runs (81 atoms): 862 to 1,752 s each on 32 vCPUs (AMD EPYC, Intel Xeon).", "HSE06 force constants in VASP, 24 runs (81 atoms): 1,423 to 2,785 s each on 32 vCPUs (AMD EPYC, Intel Xeon).", "PBEsol relaxation in VASP (81 atoms): 929 s on 16 vCPUs (Intel Xeon).", "PBEsol force constants in VASP, 4 runs (81 atoms): 335 to 4,360 s each on 16 vCPUs (Intel Xeon)."]}